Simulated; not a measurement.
{"formula": "CuMnS2", "space_group": "P-4m2", "property": "band gap", "method": {"name": "HSE06, without phonons or spin–orbit coupling", "program": "dft", "known_error": "In our tests HSE06 and r²SCAN disagreed on which magnets are half-metals, as on Co₂MnSi and Co₂FeSi, and we have no test of one spin's gap against measurement."}, "notes": ["HSE06 exaggerates a metal's splitting of the spins, and can make a half-metal of one that really has no such gap, or no moments.", "The calculation keeps the crystal's symmetry, so it could miss a gap that needs orbitals or charges to order, or atoms to pair.", "The remaining notes are on the crystal's structure and ground state.", "Without a U, r²SCAN can turn an insulating sulfide or selenide with moments into a metal, as r²SCAN did GaV₄S₈ in our tests, though most such metals had no gap in HSE06 either.", "r²SCAN can give a metal moments that are too large, or that the real one lacks, and can choose the wrong order."], "caution": "The crystal's structure or ground state is in some doubt; see the notes after the results.", "values": {"band_gap_eV": 0.0, "gap_of_one_spin_eV": 3.28}, "structure": {"cell": {"a": 3.786, "c": 5.285}, "sites": [["Cu", "1a", 0, 0, 0], ["Mn", "1c", 0.5, 0.5, 0.5], ["S", "2g", 0, 0.5, 0.2383]], "relaxed_in": "r²SCAN", "starting_structure": "a calculated one from the Open Quantum Materials Database"}, "ground_state": {"method": "r²SCAN", "program": "dft", "energy_above_hull_meV_per_atom": 15, "band_gap_eV": 0.0, "magnetic_order": "ferromagnetic"}, "notes_on_the_results": {"notes": ["It is a half-metal in HSE06: the minority spin has a gap of 3.28 eV, with the Fermi level about 0.7 eV above the gap's lower edge.", "In r²SCAN it is a half-metal too.", "The remaining notes are on the crystal's structure and ground state.", "The Mn ions lie on a symmetry axis and, by a rough count from the net moment, may have their d level partly filled, and no run started from a Jahn–Teller distortion that alternates from ion to ion. So r²SCAN could have missed a gap that needs such a distortion, or an order of the orbitals or charges."]}, "run_times": {"this_property": ["HSE06 single point with band energies, 2 runs (4 atoms, 245 k-points, bands at 8 k-points, spin-polarised): 17 to 18 s each on 16 vCPUs (AMD EPYC).", "PBEsol+U single point, 2 runs (4 atoms, 32 k-points, spin-polarised): 5 s each on 4 vCPUs (Intel Xeon).", "PBEsol+U search for the lowest filling of the orbitals (4 atoms, 32 k-points, spin-polarised, light settings): 4 s on 4 vCPUs (Intel Xeon).", "Together these used 10 vCPU-minutes."]}}